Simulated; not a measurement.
{"material": "amorphous Al₆₂Y₂₁Hf₁₇ oxide", "family": "amorphous high-κ oxides", "design": {"base": "Al", "second": "Hf", "second_percent": 17, "third": "Y", "third_percent": 21, "fourth": null, "fourth_percent": 0, "nitrogen": 0}, "nominal_atomic_percent": {"Al": 23.98, "Hf": 6.58, "O": 61.32, "Y": 8.12}, "method": "One cell of this glass, which learned potentials quenched from the melt and DFT then relaxed. One cell's values scatter about the glass's. Springs kept the hot anions from pairing. So fast a quench leaves more disorder than a real glass has, and the composition may really crystallise or unmix. VASP then calculated the cells in r²SCAN+rVV10 at one k-point, without spin. A cell counts as relaxed if no force is over 0.15 eV/Å. A learned potential proposes how the ions follow a strain or a field, and directions in which it slides are pinned. That can leave one cell's modulus a fifth too high. The moduli are Voigt's averages, an upper bound. Neighbours are counted within 1.32 times the cation's usual distance to its three nearest anions, and their means are over the cations. The mean bond length averages each kind of bond's median. The formation energy is from the elements' crystals and molecules, whose runs had their own cutoff and k-meshes, with no correction. The electrons' responses are plain r²SCAN's. The spectrum is of independent electrons on a finer mesh, with the empty bands raised by HSE06's shift. Tauc's line is fitted where α is 30,000 to 200,000 per cm, and no gap is given where it ends well below the cells' lowest transitions. The index is at 633 nm, from ε∞ in a finite field, with that spectrum's dispersion.", "check_against_measurements": {"summary": "Against measurements on dense films and bulk glasses of oxides and oxynitrides, this method's mean error, and its root-mean-square error in a change, were: density 1% low and 5% (45 cases); Young's modulus 18% low and 21% (29 cases); index 1% high and 3% (34 cases); dielectric constant κ 3% low and 37% (76 cases); Tauc gap 13% low and 23% (31 cases, and 1 with no value). Over amorphous materials of all sorts, they were 1% high and 2% for 50 bond lengths, and 1% high and 13% for 53 coordination numbers. No formation energy or thermal conductivity was compared.", "properties": {"density": {"bar": "met", "least_change_taken_as_resolved": "12%"}, "Young's modulus": {"bar": "missed, with an error in a change of 21% (23% among films), against a bar of 11% and 64% for predicting no change", "least_change_taken_as_resolved": "26%"}, "refractive index": {"bar": "missed, with an error in a change of 4.1% among films, against a bar of 3.5% and 19% for predicting no change", "least_change_taken_as_resolved": "7%"}, "dielectric constant κ": {"bar": "missed, with an error in a change of 37% (45% among films), against a bar of 15% and 90% for predicting no change", "least_change_taken_as_resolved": "57%"}, "Tauc gap": {"bar": "missed, with an error in a change of 23%, against a bar of 9% and 39% for predicting no change", "least_change_taken_as_resolved": "26%"}, "mean bond length": {"bar": "missed, with an error in a change of 2.7% among films, against a bar of 2% and 22% for predicting no change", "least_change_taken_as_resolved": "4%"}, "mean coordination number": {"bar": "missed, with an error in a change of 13% (15% among films), against a bar of 10% and 69% for predicting no change", "least_change_taken_as_resolved": "17%"}}}, "atoms_in_the_cell": {"Al": 24, "Hf": 7, "O": 62, "Y": 8}, "density_g_per_cm3": 5.053, "youngs_modulus_gpa": 128.845, "mean_coordination": 5.154, "mean_bond_length_angstrom": 1.991, "formation_energy_ev_per_atom": -3.465, "bulk_modulus_gpa": 125.137, "shear_modulus_gpa": 48.497, "failures": [], "structure_from_the_learned_potential": {"cubic_cell_side_angstrom": 10.606, "positions_angstrom": {"Al": [[4.41, 8.253, 2.014], [5.137, 0.922, 9.432], [6.684, 4.845, 1.521], [6.027, 10.257, 3.808], [9.736, 2.966, 9.268], [7.389, 7.886, 2.646], [7.587, 3.686, 7.154], [6.65, 7.833, 5.704], [9.594, 7.779, 6.359], [10.288, 6.082, 0.249], [0.551, 3.033, 4.055], [4.542, 3.343, 1.685], [5.084, 6.664, 10.163], [9.507, 3.767, 1.346], [1.9, 8.798, 0.298], [5.166, 5.868, 3.98], [3.52, 1.09, 7.199], [10.396, 5.022, 6.442], [0.623, 2.155, 7.049], [3.741, 0.406, 1.697], [2.531, 5.662, 1.206], [6.384, 9.57, 0.027], [7.095, 1.515, 5.056], [2.378, 5.112, 4.548]], "Hf": [[0.123, 7.104, 3.082], [8.366, 0.392, 7.952], [0.826, 1.24, 1.243], [9.588, 9.206, 0.518], [7.322, 1.646, 1.345], [2.598, 2.924, 9.684], [4.164, 8.464, 8.042]], "O": [[10.385, 9.34, 6.285], [6.476, 4.706, 8.008], [8.187, 2.501, 8.305], [9.344, 9.567, 9.016], [7.234, 0.956, 3.275], [0.689, 7.854, 1.163], [1.375, 5.766, 10.447], [0.561, 1.747, 5.315], [4.231, 6.462, 8.6], [10.022, 5.455, 1.907], [2.839, 0.038, 5.881], [5.644, 8.299, 9.613], [1.97, 0.712, 2.881], [7.857, 10.268, 0.722], [6.497, 5.779, 0.013], [2.558, 8.042, 6.897], [9.576, 6.898, 4.781], [1.45, 5.522, 5.977], [6.45, 6.177, 5.171], [4.396, 7.366, 3.514], [6.677, 0.156, 9.052], [5.201, 4.653, 2.66], [8.206, 0.573, 5.996], [7.15, 6.173, 2.698], [4.12, 10.492, 8.378], [4.009, 2.507, 6.316], [10.229, 1.168, 8.1], [6.13, 8.515, 1.541], [5.559, 0.684, 5.139], [3.288, 9.328, 1.141], [8.623, 5.02, 6.712], [5.347, 0.398, 0.54], [4.449, 9.916, 3.131], [3.892, 6.812, 0.89], [9.073, 8.189, 2.36], [1.24, 8.535, 3.929], [9.403, 4.594, 10.153], [0.049, 3.686, 7.673], [10.15, 4.212, 4.795], [7.139, 3.186, 5.502], [2.264, 8.368, 9.275], [10.298, 6.644, 7.57], [4.446, 1.862, 2.526], [4.462, 2.413, 8.945], [2.79, 1.327, 0.454], [0.671, 2.652, 10.241], [2.689, 4.34, 8.346], [3.995, 5.28, 5.155], [1.945, 5.921, 2.935], [0.027, 2.793, 2.396], [6.939, 8.766, 4.167], [7.96, 3.706, 2.265], [7.904, 7.873, 6.929], [2.012, 1.544, 7.991], [3.212, 4.058, 0.793], [0.781, 10.155, 10.519], [8.973, 2.212, 0.382], [6.053, 3.128, 0.773], [10.123, 10.583, 2.121], [9.154, 7.307, 10.313], [2.232, 3.459, 4.026], [5.137, 8.459, 6.314]], "Y": [[3.459, 1.636, 4.425], [1.837, 6.314, 8.211], [8.162, 4.977, 4.359], [8.033, 6.241, 8.666], [0.151, 10.385, 4.245], [0.872, 9.876, 8.143], [4.519, 4.412, 7.206], [3.213, 8.674, 4.946]]}}, "structure_relaxed_by_dft": {"cubic_cell_side_angstrom": 10.576, "positions_angstrom": {"Al": [[4.43, 8.262, 2.02], [5.183, 0.913, 9.363], [6.669, 4.841, 1.499], [6.036, 10.206, 3.841], [9.689, 2.885, 9.232], [7.39, 7.86, 2.644], [7.574, 3.638, 7.139], [6.589, 7.778, 5.706], [9.512, 7.701, 6.425], [10.237, 6.053, 0.28], [0.521, 2.965, 4.032], [4.532, 3.355, 1.654], [5.05, 6.667, 10.13], [9.464, 3.733, 1.334], [1.945, 8.767, 0.335], [5.099, 5.871, 3.965], [3.589, 1.186, 7.218], [10.35, 4.978, 6.441], [0.611, 2.104, 6.979], [3.772, 0.451, 1.684], [2.512, 5.658, 1.216], [6.417, 9.54, 0.006], [7.122, 1.515, 5.006], [2.323, 5.079, 4.547]], "Hf": [[0.118, 7.118, 3.125], [8.431, 0.236, 7.827], [0.906, 1.229, 1.247], [9.604, 9.207, 0.543], [7.253, 1.65, 1.32], [2.588, 2.909, 9.613], [4.145, 8.46, 8.004]], "O": [[10.196, 9.317, 6.423], [6.473, 4.64, 8.027], [8.182, 2.388, 8.201], [9.369, 9.519, 9.047], [7.26, 0.911, 3.256], [0.718, 7.863, 1.224], [1.351, 5.773, 10.438], [0.473, 1.636, 5.246], [4.232, 6.461, 8.552], [9.97, 5.429, 1.932], [2.917, 0.084, 5.914], [5.617, 8.296, 9.586], [2.162, 0.751, 2.725], [7.868, 10.252, 0.717], [6.474, 5.798, 0.006], [2.456, 8.123, 6.908], [9.501, 6.878, 4.818], [1.401, 5.558, 5.955], [6.398, 6.129, 5.154], [4.349, 7.384, 3.518], [6.718, 0.123, 8.948], [5.174, 4.676, 2.634], [8.339, 0.535, 5.797], [7.171, 6.153, 2.67], [4.107, 10.457, 8.374], [3.994, 2.57, 6.228], [10.222, 1.111, 8.061], [6.149, 8.504, 1.539], [5.618, 0.663, 5.184], [3.354, 9.337, 1.112], [8.583, 5.001, 6.703], [5.418, 0.436, 0.508], [4.475, 9.918, 3.133], [3.867, 6.814, 0.895], [9.072, 8.246, 2.447], [1.04, 8.634, 4.022], [9.366, 4.575, 10.114], [0.048, 3.63, 7.634], [10.119, 4.159, 4.794], [7.13, 3.169, 5.479], [2.29, 8.315, 9.287], [10.235, 6.589, 7.618], [4.582, 1.876, 2.515], [4.451, 2.35, 8.758], [2.905, 1.363, 0.367], [0.675, 2.625, 10.198], [2.707, 4.361, 8.31], [3.938, 5.285, 5.131], [1.924, 5.924, 2.949], [0.025, 2.763, 2.364], [6.951, 8.717, 4.186], [7.911, 3.659, 2.259], [7.813, 7.853, 6.968], [2.016, 1.568, 7.941], [3.178, 4.054, 0.788], [0.849, 10.136, 10.501], [8.895, 2.221, 0.329], [6.021, 3.177, 0.702], [10.125, 0.025, 2.116], [9.098, 7.293, 10.38], [2.192, 3.417, 4.045], [5.064, 8.416, 6.255]], "Y": [[3.49, 1.61, 4.394], [1.817, 6.306, 8.202], [8.131, 4.947, 4.346], [7.987, 6.177, 8.72], [10.143, 10.305, 4.349], [0.989, 9.841, 8.125], [4.531, 4.436, 7.153], [3.078, 8.724, 4.918]]}}, "run_times": ["melt and quench on the learned potential PET-MAD-S 1.6 (with VASP's single points, to correct its pressure), 6 runs (98 to 101 atoms): 6,777 to 7,028 s each on 4 vCPUs (AMD EPYC).", "r²SCAN+rVV10 relaxation in VASP, 6 runs (98 to 101 atoms): 225 to 1,073 s each on 16 vCPUs (AMD EPYC, Intel Xeon).", "r²SCAN response to a field in VASP, 4 runs (98 to 101 atoms): 747 to 1,093 s each on 16 vCPUs (AMD EPYC, Intel Xeon).", "r²SCAN+rVV10 force constants in VASP, 4 runs (98 to 101 atoms): 444 to 635 s each on 16 vCPUs (AMD EPYC, Intel Xeon).", "r²SCAN+rVV10 elastic constants in VASP, 6 runs (98 to 101 atoms): 593 to 888 s each on 16 vCPUs (AMD EPYC, Intel Xeon).", "HSE06 levels in VASP, 4 runs (98 to 101 atoms): 177 to 400 s each on 16 vCPUs (AMD EPYC).", "r²SCAN optical spectrum in VASP, 4 runs (98 to 101 atoms): 444 to 1,211 s each on 16 vCPUs (AMD EPYC, Intel Xeon)."]}